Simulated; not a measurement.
{"formula": "RbVP2S7", "space_group": "C2", "property": "altermagnetism and spin splitting", "method": {"name": "r²SCAN+rVV10", "program": "dft", "known_error": "Its classing of a given order agreed with a second analysis for all 137 antiferromagnets in our tests, so it is as sure as the calculated order and structure."}, "notes": ["The remaining notes are on the crystal's structure and ground state.", "Without a U, the gap in r²SCAN+rVV10 of a compound with moments on an open d shell can be several times too narrow.", "r²SCAN+rVV10 can choose the wrong magnetic order, or give one to a crystal that really has none."], "values": {"is_altermagnet": false, "largest_spin_moment_within_a_sphere_μB": 1.69}, "structure": {"cell": {"a": 8.589, "b": 9.572, "c": 6.431, "beta": 97.83}, "sites": [["Rb", "2a", 0, 0, 0], ["V", "2b", 0, 0.3837, 0.5], ["P", "4c", 0.198, 0.7398, 0.5851], ["S", "2b", 0, 0.875, 0.5], ["S", "4c", 0.1322, 0.5672, 0.7286], ["S", "4c", 0.1602, 0.3589, 0.2116], ["S", "4c", 0.1915, 0.221, 0.6732]], "relaxed_in": "r²SCAN+rVV10", "starting_structure": "a calculated one from the Materials Project"}, "ground_state": {"method": "r²SCAN+rVV10", "program": "dft", "energy_above_hull_meV_per_atom": 0, "magnetic_order": "antiferromagnetic"}, "notes_on_the_results": {"notes": ["In the calculated order, spins are opposed in 2/3 of the V–V pairs at 6.43 Å and in none at 8.59 Å. The real crystal's pattern can be another.", "It isn't an altermagnet, since a translation takes one spin's atoms to the other's, which makes the two spins' bands the same at every k-point. None of the orders that were searched is one."]}}